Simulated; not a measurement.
{"formula": "Mg3V2O8", "space_group": "R-3m", "property": "lattice thermal conductivity", "of": {"temperature_K": 300}, "method": {"name": "the phonons' Boltzmann equation with three-phonon, four-phonon and isotope scattering, and wave-like tunnelling between branches, on forces from r²SCAN", "program": "The DFT code, phono3py 4.13 and FourPhonon 1.3, with our own scripts for the force constants", "known_error": "In our test of r²SCAN near 300 K on 44 crystals that are bonded in three dimensions, it lay typically 13% above single crystals' measured values and 50% above polycrystals', and one in ten was off by a factor of 2."}, "notes": ["The crystal is taken as perfectly ordered, and any mixing of its elements on one kind of site, as in a solid solution, would usually lower the conductivity, and greatly if their masses differ widely.", "The conductivity is a mean over directions, for the perfect lattice as it is at 0 K, whether or not that survives to this temperature.", "The force constants were fitted to the forces in 88 randomly displaced supercells, with Born charges found by perturbation theory with r²SCAN.", "The strongest bonds set the cubic forces' share, which says little of a loosely held atom.", "The carriers' medians are weighted by the heat that each mode carries, and that of the free path needn't be the product of the other two. These medians follow whichever modes still carry the heat, so more scattering can raise them.", "Branches are counted from the lowest at each wavevector.", "The phonons' mesh has 729 wavevectors, and a listed mode's share of the heat is that of all its equivalent wavevectors together. The modes nearest Γ also stand for the longer waves that the mesh misses, so their shares, and those of the lowest frequencies, depend on the mesh.", "Tunnelling between branches is in the conductivity, and is left out of the shares of the heat and of the medians.", "The grains' walls are taken to scatter every phonon. The values by axis within one grain have the bulk crystal's tunnelling.", "An element's sites are numbered in the order in which the structure lists them.", "Wavevectors q are in the reciprocal axes of the conventional cell.", "The remaining notes are on the crystal's structure and ground state.", "In our tests on thirteen oxides of pentavalent V, the gap in r²SCAN was from 13% narrower than the measured one to 30% wider, and more often wider."], "caution": "The crystal's structure or ground state is in some doubt; see the notes after the results.", "structure": {"cell": {"a": 5.992, "c": 13.728}, "sites": [["Mg", "9d", 0.5, 0, 0.5], ["V", "6c", 0, 0, 0.3759], ["O", "6c", 0, 0, 0.2445], ["O", "18h", 0.154, 0.846, 0.5824]], "relaxed_in": "r²SCAN", "starting_structure": "a calculated one from the Materials Project"}, "values": {"conductivity_W_per_m_K": 9.2, "conductivity_by_axis_W_per_m_K": {"a": 8.7, "b": 8.7, "c": 10}, "isotopically_pure_conductivity_W_per_m_K": 9.3, "conductivity_in_100_nm_grains_W_per_m_K": 6.3, "conductivity_by_axis_within_one_100_nm_grain_W_per_m_K": {"a": 6.2, "b": 6.2, "c": 6.5}, "frequency_below_which_heat_is_carried_in_100_nm_grains_cm-1": {"50%": 118, "90%": 319}, "percent_of_heat_by_the_lowest_three_branches_in_100_nm_grains": 69, "lattice_thermal_diffusivity_mm2_per_s": 3.4, "isochoric_heat_capacity_MJ_per_m3_K": 2.71, "heat_carriers": {"median_free_path_nm": 32, "median_speed_km_per_s": 4.2, "median_lifetime_ps": 7.6, "percent_of_heat_capacity_that_carries_half_the_heat": 1.1}, "frequency_below_which_heat_is_carried_cm-1": {"50%": 93, "90%": 271}, "percent_of_heat_by_frequency_cm-1": {"0 to 50": 15, "50 to 100": 38, "100 to 150": 24, "150 to 200": 6, "200 to 250": 4, "250 to 300": 5, "300 to 350": 2, "350 to 400": 1, "over 400": 4}, "percent_of_heat_by_branch": {"1": 22, "2": 34, "3": 23, "4": 1, "5": 2, "6": 2, "7 to 39": 16}, "modes_that_carry_the_most_heat": [{"branch": 3, "at": "q = (0, 0, 1/3)", "equivalent_wavevectors": 2, "frequency_cm-1": 66, "speed_km_per_s": 8.0, "lifetime_ps": 41, "percent_of_heat": 5.2}, {"branch": 3, "at": "q = (1/9, 0, 0)", "equivalent_wavevectors": 6, "frequency_cm-1": 55, "speed_km_per_s": 7.6, "lifetime_ps": 18, "percent_of_heat": 4.7}, {"branch": 1, "at": "q = (1/9, 0, 0)", "equivalent_wavevectors": 6, "frequency_cm-1": 32, "speed_km_per_s": 4.5, "lifetime_ps": 43, "percent_of_heat": 3.9}, {"branch": 2, "at": "q = (1/9, 0, 1/3)", "equivalent_wavevectors": 6, "frequency_cm-1": 48, "speed_km_per_s": 4.5, "lifetime_ps": 38, "percent_of_heat": 3.4}, {"branch": 2, "at": "q = (1/9, 0, 0)", "equivalent_wavevectors": 6, "frequency_cm-1": 33, "speed_km_per_s": 4.6, "lifetime_ps": 31, "percent_of_heat": 2.9}, {"branch": 3, "at": "q = (1/9, 0, 1/3)", "equivalent_wavevectors": 6, "frequency_cm-1": 86, "speed_km_per_s": 7.4, "lifetime_ps": 11, "percent_of_heat": 2.6}, {"branch": 2, "at": "q = (0, 1/9, 1/3)", "equivalent_wavevectors": 6, "frequency_cm-1": 50, "speed_km_per_s": 4.5, "lifetime_ps": 26, "percent_of_heat": 2.4}, {"branch": 1, "at": "q = (0, 1/9, 1/3)", "equivalent_wavevectors": 6, "frequency_cm-1": 47, "speed_km_per_s": 4.3, "lifetime_ps": 26, "percent_of_heat": 2.1}], "heat_capacity_weighted_anharmonic_linewidth_percent_of_frequency": 1.5, "cubic_forces_at_classical_thermal_displacements_percent_of_harmonic": 15, "four_phonon_percent_of_heat_carrying_phonons_scattering": 5, "tunnelling_percent_of_conductivity": 5}, "ground_state": {"method": "r²SCAN", "program": "dft", "energy_above_hull_meV_per_atom": 19, "magnetic_order": "none"}, "notes_on_the_results": {"notes": ["The conductivity would be 5% higher without four-phonon scattering, and unchanged in the relaxation-time approximation.", "Our own correction for the longest sound waves, which phono3py's mesh samples poorly, gives 13% of the conductivity.", "Tunnelling isn't calculated again for the mean values without four-phonon scattering, with one isotope of each element and in grains, but is held at 0.48 W/(m K).", "By the fitted force constants, the lowest optical mode at Γ is 178 cm⁻¹, moving the atoms mostly perpendicular to c, with 57% of its kinetic energy on V and 43% on O (42% on O2); and the lowest mode of the waves that double the cell, at q = (0, 0, 3/2), is 110 cm⁻¹, moving the atoms mostly perpendicular to c, with 38% of its kinetic energy on O (35% on O2), 37% on Mg and 25% on V.", "A separate calculation of its harmonic spectrum, by frozen waves, found no imaginary mode at its own wavevectors.", "The remaining notes are on the crystal's structure and ground state.", "The crystal lies 19 meV per atom above another structure of this formula, one from the Materials Project in space group Cmce."]}, "run_times": {"this_property": ["Drawing of randomly displaced supercells: 2 s on 4 vCPUs (AMD EPYC).", "r²SCAN single point, 46 runs: from 9 s (39 atoms, 6 k-points) to 27 s (65 atoms, 4 k-points) on 4 vCPUs (AMD EPYC), summing to 14 min.", "r²SCAN single point, 46 runs: from 8 s (52 atoms, 12 k-points) to 17 s (65 atoms, 9 k-points) on 16 vCPUs (AMD EPYC), summing to 8.9 min.", "r²SCAN DFPT permittivity and Born charges with their ground state (13 atoms, 4×4×4 k-mesh, further k-points of its own for the field's response): 7 s on 16 vCPUs (AMD EPYC).", "phono3py and FourPhonon, phonon Boltzmann transport with three-phonon scattering and randomly sampled four-phonon processes, after a fit of force constants to given forces (13 atoms, 729 three-phonon q-points): 4.4 min on 16 vCPUs (Intel Xeon).", "Together these used 4.5 vCPU-hours."]}}